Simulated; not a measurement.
{"step": "cyclo[CH(SiI)CHCHCHCH]* → (Cp)* + SiI*", "abbreviations": {"Cp": "cyclopentadienyl, C5H5"}, "face": "tetragonal MoSi₂(112)", "about": "Part of a network of reactions for the thermal atomic layer deposition of MoSi2 on itself. The slab was cut from the crystal at rev-vdW-DF2's lattice (a = 3.215, c = 7.867 Å), and is 8.3 Å thick, with its lowest 57% of atoms held and Si outermost. In rev-vdW-DF2 it had the lowest surface energy of 19 endings of 9 low-index faces that aren't polar, each in its smallest cell, at chemical potentials midway between those of the film's equilibria with its two neighbouring solids. In rev-vdW-DF2's tests of this slab with Cl, CO and an adatom, a finer k-mesh than the energies' moved an energy of adsorption by up to 0.02 eV (1.8%), a wider cell (where the site was the same) by 0.03 eV (2.3%), and more held layers by 0.09 eV (7.4%), where the percentages are of those energies' mean size. Its outer atoms shift off their symmetric places, in patterns that lie within 0.02 eV a cell of one another. The film is taken to be this form of the crystal, though it may grow in another, or be amorphous.", "method": "Plane-wave PAW DFT in our DFT code. rev-vdW-DF2 made the structures and vibrations, from starts that learned potentials proposed, and r²SCAN+rVV10, optB88-vdW and RPBE are single points on those structures. optB88-vdW is close kin to rev-vdW-DF2, so their agreement shows little, and RPBE has no dispersion, so it binds large fragments too weakly. A star marks what is adsorbed. Each fragment is alone in its cell on a clean face, where a film that grows is crowded and rough. Energies are electronic, with no zero-point energy unless they say so. The slab is Mo24Si60, with its lowest 48 atoms held, in a cell of 1.24 nm² by 25 Å, with a dipole correction. Its k-mesh is 2×2 shifted for structures and 3×3 for energies, which are extrapolated from a Gaussian smearing of 0.2 eV. Each energy had a search for lower electronic states. rev-vdW-DF2's also tested for a magnet, and the other methods have spin only where it found one. Wavenumbers are with the slab held still, so by the reduced mass the stretch of a bond to one of its atoms is too low, by up to about half where that atom is much the lighter. Reactants and products are each at their lowest found, and apart, from runs that aren't among those timed here. Atoms count as bonded within 1.22 times the sum of their covalent radii plus 0.1 Å, and hollows of different stacking aren't told apart.", "search": "The learned potential PET-MAD began 18 scans and 40 guesses with the bonds half made, and refined the lowest, which it also tried at 24 other places. Another learned potential climbed from 32 copies of the lowest tops. DFT tried 3 of the lowest paths, and a lower one may exist. Moves between sites and conformers are taken to be faster than the step. One calculator jumped between all these structures, which is the likely cause of any warning on its trajectory's energy.", "known_errors": ["Against 15 barriers of small molecules on Ru, Rh, Ir and NiAl, derived from measurements (three are those of functionals that match molecular beams, one of them RPBE), the mean absolute error was 0.41 eV (46% of the mean size) in rev-vdW-DF2, 0.50 (55%) in r²SCAN+rVV10, 0.35 (39%) in optB88-vdW and 0.16 (18%) in RPBE. On average rev-vdW-DF2 put the 7 from the gas 0.56 eV (77%) too low, the 5 splittings on the surface 0.29 eV (31%) too low and the 3 recombinations 0.28 eV (22%) too high. In rev-vdW-DF2, 29 differences between them of over 0.2 eV (0.87 on average) were 58% off, and 86% had the right sign. So rev-vdW-DF2 missed our pass mark (0.2 eV and 25%, with differences under 50% off and 85% right in sign). RPBE met it. Trends between faces are barely tested. No measured case had a halogen, a precursor or a large ligand, or was on Mo or a silicide.", "A random 162 steps were searched again on PET-MAD alone, about three times as hard and from another seed. In rev-vdW-DF2 its top was over 0.1 eV lower (about 14% of a typical barrier) in 24, and that much higher in 11. Only 10 of the lower ones were converged saddles that lead to the products, and those were at most 0.5 eV lower.", "As a test of the program alone, VASP made r²SCAN+rVV10 single points on the same structures for 1099 steps of smaller fragments without spin. Its barriers differed from our DFT code's by a mean 0.004 eV (0.6% of their mean size), and by at most 0.03."], "outcome": "The top is a saddle that was converged on DFT's forces, with a negative curvature along its mode. DFT relaxations from its two sides gave the structures before and after it. Those could stop at 0.05 eV/Å, so either may be a shelf and no true minimum.", "top_above_the_reactants_eV": {"rev-vdW-DF2": 0.85, "r²SCAN+rVV10": 1.04, "optB88-vdW": 0.87, "RPBE": 0.93, "range": "0.19 eV, 21% of their mean size (0.19 eV without RPBE)"}, "reaction_energy_eV": {"rev-vdW-DF2": 0.45, "r²SCAN+rVV10": 0.49, "optB88-vdW": 0.48, "RPBE": 0.28, "range": "0.21 eV, 49% of their mean size (0.04 eV without RPBE)", "signs": "agree"}, "rates": {"about": "By transition-state theory, at kT/h over the highest in free energy of the top and the two sides, with no tunnelling, diffusion or count of equivalent paths. Where two fragments meet, a constant is per site, and is to be multiplied by both coverages. The adsorbate's atoms vibrate harmonically on a rigid slab, with imaginary modes and those under 50 cm⁻¹ raised to that, which understates the entropy of what is loosely bound.", "°C": [200, 300, 400], "forward": {"rev-vdW-DF2_zero_point_change_to_the_top_eV": -0.08, "rev-vdW-DF2_prefactor_over_the_top_at_300_°C_per_s": "8.6e+12", "log10_rate_constant_per_s": {"rev-vdW-DF2": [4.7, 6.1, 7.2], "r²SCAN+rVV10": [2.7, 4.5, 5.8], "optB88-vdW": [4.5, 6.0, 7.1], "RPBE": [3.8, 5.4, 6.6], "range": [2.0, 1.6, 1.4], "range_without_RPBE": [2.0, 1.6, 1.4]}}, "backward": {"rev-vdW-DF2_zero_point_change_to_the_top_eV": -0.06, "rev-vdW-DF2_prefactor_over_the_top_at_300_°C_per_s": "5.0e+12", "log10_rate_constant_per_s": {"rev-vdW-DF2": [9.1, 9.7, 10.2], "r²SCAN+rVV10": [7.5, 8.4, 9.1], "optB88-vdW": [9.1, 9.8, 10.2], "RPBE": [6.3, 7.5, 8.3], "range": [2.8, 2.3, 1.9], "range_without_RPBE": [1.6, 1.4, 1.1]}}}, "in_rev-vdW-DF2": {"apart": {"cyclo[CH(SiI)CHCHCHCH]*": "I to 1 Si; Si to 1 Mo and 2 Si; C to 1 Si (×2)", "(Cp)*": "C to 1 Si (×3)", "SiI*": "Si to 1 Mo and 4 Si"}, "along_the_path": {"before": {"eV_against_the_top_on_the_structures_mesh": -0.47, "parting_Si2–C3_Å": 1.96, "bonded": "Si to 1 Mo and 2 Si; C to 1 Si (×2)"}, "top": {"eV_against_the_top_on_the_structures_mesh": 0.0, "parting_Si2–C3_Å": 2.3, "bonded": "Si to 1 Mo and 2 Si; C to 1 Si (×3)"}, "after": {"eV_against_the_top_on_the_structures_mesh": -0.59, "parting_Si2–C3_Å": 3.46, "bonded": "Si to 1 Mo and 2 Si; C to 1 Si (×3)"}}, "at_the_top": {"bonds_to_the_slab_Å": {"Si2–Si(s)": [2.34, 2.92], "Si2–Mo(s)": [2.48], "C5–Si(s)": [1.99], "C7–Si(s)": [1.95], "C9–Si(s)": [2.06]}, "own_bonds_Å": {"I1–Si2": 2.58, "Si2–C3": 2.3, "C3–C5": 1.52, "C5–C7": 1.56, "C7–C9": 1.54, "C3–C11": 1.4, "C9–C11": 1.46}, "bader_charge_e": -1.58, "bader_charges_e": {"I1": -0.46, "Si2": 0.45, "C3": -0.23, "C5": -0.54, "C7": -0.56, "C9": -0.45, "C11": -0.02}, "work_function_eV": {"clean": 4.58, "with_it": 4.29}, "d_band_centre_of_the_bonded_atoms_when_clean_eV": -0.28, "largest_move_of_a_slab_atom_Å": 0.39, "wavenumbers_cm-1": "202i 28 46 86 120 184 229 249 276 350 353 392 560 604 655 723 787 790 868 880 914 980 986 1016 1023 1064 1142 1200 1214 1284 1386 2907 2930 2967 2988 3080", "structure_Å": "I1 0.00 0.00 2.90; Si2 1.71 -1.08 1.30; C3 1.67 -3.11 2.37; H4 1.67 -2.47 3.26; C5 0.39 -3.73 1.86; H6 -0.43 -3.67 2.59; C7 0.78 -5.19 1.50; H8 0.15 -5.94 2.03; C9 2.28 -5.37 1.81; H10 2.52 -6.15 2.55; C11 2.71 -4.05 2.28; H12 3.73 -3.86 2.64; Mo(s) 1.39 -1.44 -1.14; Si(s) 0.59 0.99 -0.43; Si(s) 3.51 -0.02 0.24; Si(s) -0.24 -2.95 0.14; Si(s) 0.43 -5.61 -0.37; Si(s) 3.10 -6.16 0.10"}}, "doubts": ["Some of these results are doubtful; see the notes after them."], "notes_on_the_results": {"doubts": ["(Cp)* moves an atom of the slab by 1.29 Å, so it doesn't simply lie on the face as that was cut.", "SiI* moves distant atoms of the slab by up to 0.43 Å, so its energy may include a change of the face itself.", "The minimum just after the top lies 0.23 eV below the products apart, so the way back from there is that much higher."]}, "run_times": ["a search for a fragment's poses with the learned potential PET-MAD (96 atoms): 752 s on 16 vCPUs (Intel Xeon).", "a search for a step's saddles with the learned potential PET-MAD (96 atoms): 742 s on 16 vCPUs (Intel Xeon).", "rev-vdW-DF2 search for a saddle and its ends in our DFT code, with the learned potential PET-MAD choosing the steps (96 atoms): 1,846 s on 16 vCPUs (AMD EPYC).", "rev-vdW-DF2 relaxation of a slab in our DFT code (84 atoms): 23 s on 16 vCPUs (AMD EPYC).", "rev-vdW-DF2 single point on a slab in our DFT code, with a search for lower electronic states, 3 runs (84 to 96 atoms): 16 to 475 s each on 16 vCPUs (AMD EPYC, Intel Xeon).", "r²SCAN+rVV10 single point on a slab in our DFT code, with a search for lower electronic states, 2 runs (84 to 96 atoms): 92 to 103 s each on 16 vCPUs (AMD EPYC).", "optB88-vdW single point on a slab in our DFT code, with a search for lower electronic states, 2 runs (84 to 96 atoms): 29 to 100 s each on 16 vCPUs (AMD EPYC).", "RPBE single point on a slab in our DFT code, with a search for lower electronic states, 2 runs (84 to 96 atoms): 41 to 92 s each on 16 vCPUs (AMD EPYC, Intel Xeon).", "searches for saddles and their ends with a learned potential, and not DFT (96 atoms): 39 s on one shared H100.", "rev-vdW-DF2 force constants of an adsorbate by finite differences in our DFT code, 2 runs (96 atoms): 468 to 694 s each on 16 vCPUs (AMD EPYC)."]}